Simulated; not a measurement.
{"formula": "La2Mo2O9", "space_group": "P1", "property": "dielectric response", "method": {"name": "r²SCAN perturbation theory, at 0 K", "program": "dft", "known_error": "In our tests against measurements, in r²SCAN, electronic permittivities under 5, in transition metals' compounds, were typically 10% off (4 crystals), and static ones from 20 to 40 were 16% off (20, mostly measured at room temperature)."}, "notes": ["The indices and the reflectance, at normal incidence, hold well below the gap and above the vibrations, and the polarisability is by Clausius and Mossotti's relation. A single permittivity is a mean over directions, and the single index and the reflectance follow from the mean electronic permittivity. The principal indices are listed lowest first, and the birefringence is their spread.", "Tensors have x along a and y in the plane of a and b, and a Born tensor is that of the atom at its site's listed position, with a row for each direction of the field. An element's sites are numbered in the structure's order.", "The listed frequencies are harmonic, at Γ and transverse, with each degenerate set given once. Stability away from Γ wasn't calculated.", "The static permittivity is for a cell that keeps its shape, so it leaves out any part from a piezoelectric strain.", "The remaining notes are on the crystal's structure and ground state.", "In a wide-gap oxide of Ti, V, Nb, Ta, Mo or W, the gap in r²SCAN is typically 0 to 15% below the measured edge of absorption, by our tests."], "caution": "The crystal's structure or ground state is in some doubt; see the notes after the results.", "values": {"static_permittivity": 22.4, "electronic_permittivity": 4.37, "ionic_permittivity": 18.0, "refractive_index": 2.09, "principal_refractive_indices": [2.024, 2.11, 2.134], "birefringence": 0.11, "reflectance_below_the_gap": 0.124, "electronic_polarisability_Å3_per_formula_unit": 23.4, "static_permittivity_tensor": [[25.2, -0.2, -2.5], [-0.2, 18.1, -3.6], [-2.5, -3.6, 23.8]], "electronic_permittivity_tensor": [[4.54, -0.05, 0], [-0.05, 4.15, -0.12], [0, -0.12, 4.41]], "born_charges_e": [{"site": "La1", "mean": 4.72, "tensor": [[5.06, 0.08, -0.34], [-0.29, 4.45, 0.43], [0.55, 0.44, 4.66]]}, {"site": "La2", "mean": 4.84, "tensor": [[4.74, 1.09, -0.32], [0.19, 4.84, -0.27], [-0.57, -0.86, 4.94]]}, {"site": "La3", "mean": 4.68, "tensor": [[5.19, -0.59, 0.38], [0.09, 4.73, -0.42], [-0.24, 0.04, 4.13]]}, {"site": "La4", "mean": 4.54, "tensor": [[4.72, -0.54, -0.22], [-0.41, 4.65, 0.44], [0.13, -0.12, 4.25]]}, {"site": "Mo1", "mean": 5.85, "tensor": [[6.24, -0.62, 0.81], [-0.28, 4.88, -1.0], [0.75, -1.13, 6.43]]}, {"site": "Mo2", "mean": 4.28, "tensor": [[4.48, -0.47, -0.19], [0.33, 4.0, -0.42], [-0.45, 0.18, 4.35]]}, {"site": "Mo3", "mean": 5.24, "tensor": [[5.63, 0.37, -0.62], [0.56, 4.84, -0.54], [-0.99, -0.61, 5.24]]}, {"site": "Mo4", "mean": 5.23, "tensor": [[5.82, -0.02, 0.65], [-0.7, 3.97, 0.48], [0.76, 0.83, 5.91]]}, {"site": "O1", "mean": -1.8, "tensor": [[-1.64, 0.2, 1.15], [0.13, -1.26, -0.41], [0.97, -0.54, -2.49]]}, {"site": "O2", "mean": -2.72, "tensor": [[-2.81, 0.67, -1.0], [0.38, -1.72, 0.53], [-1.07, 0.82, -3.63]]}, {"site": "O3", "mean": -1.94, "tensor": [[-0.89, -0.01, -0.07], [-0.18, -2.65, 1.11], [-0.09, 1.0, -2.28]]}, {"site": "O4", "mean": -2.36, "tensor": [[-3.08, 0.86, 0.76], [0.57, -1.17, 0.16], [0.44, 0.06, -2.84]]}, {"site": "O5", "mean": -2.36, "tensor": [[-2.44, -1.1, 1.38], [-1.24, -2.29, 1.13], [1.64, 1.21, -2.34]]}, {"site": "O6", "mean": -2.36, "tensor": [[-3.1, 1.03, -0.22], [0.87, -2.67, 0.85], [-0.27, 0.74, -1.3]]}, {"site": "O7", "mean": -1.89, "tensor": [[-3.58, 0.93, -0.83], [0.74, -1.03, 0.18], [-0.8, 0.15, -1.06]]}, {"site": "O8", "mean": -2.25, "tensor": [[-2.41, 0.24, -1.34], [0.14, -1.0, -0.33], [-1.25, -0.14, -3.33]]}, {"site": "O9", "mean": -1.97, "tensor": [[-1.02, 0.17, 0.64], [0.06, -2.72, -1.1], [0.61, -0.98, -2.18]]}, {"site": "O10", "mean": -2.15, "tensor": [[-2.21, 0.68, 0], [0.57, -2.79, -0.91], [-0.26, -1.0, -1.45]]}, {"site": "O11", "mean": -1.81, "tensor": [[-0.98, -0.39, 0.26], [-0.2, -2.32, 1.06], [0.37, 0.99, -2.14]]}, {"site": "O12", "mean": -1.91, "tensor": [[-2.47, -0.64, -1.01], [-0.64, -1.02, -0.15], [-0.94, -0.02, -2.25]]}, {"site": "O13", "mean": -2.78, "tensor": [[-2.94, -0.35, 0.26], [0, -2.66, -0.06], [0.48, -0.01, -2.74]]}, {"site": "O14", "mean": -2.38, "tensor": [[-3.34, -1.19, 0.46], [-0.91, -2.2, 0.8], [0.72, 0.92, -1.61]]}, {"site": "O15", "mean": -2.32, "tensor": [[-3.4, -0.15, 1.06], [0.3, -1.24, -0.61], [1.18, -0.78, -2.32]]}, {"site": "O16", "mean": -2.57, "tensor": [[-2.63, 0.01, -1.49], [0.2, -1.56, 0.24], [-1.58, -0.15, -3.51]]}, {"site": "O17", "mean": -1.9, "tensor": [[-0.95, 0.35, -0.24], [0.48, -3.6, -0.63], [-0.18, -0.45, -1.15]]}, {"site": "O18", "mean": -1.92, "tensor": [[-2.0, -0.61, 0.07], [-0.74, -2.46, -0.57], [0.11, -0.57, -1.29]]}], "infrared_active_frequencies_cm-1": [59, 65, 73, 80, 84, 87, 92, 96, 99, 107, 110, 112, 118, 129, 136, 140, 144, 147, 156, 160, 165, 173, 177, 181, 188, 190, 199, 202, 215, 229, 239, 240, 250, 264, 268, 272, 281, 304, 311, 315, 322, 328, 337, 342, 346, 353, 361, 366, 370, 391, 395, 410, 431, 449, 468, 478, 490, 513, 563, 596, 668, 676, 733, 743, 752, 762, 780, 815, 824, 850, 856, 861, 888, 898, 953], "permittivity_that_each_adds": [0.93, 1.38, 0.69, 0.45, 0.39, 0.37, 1.63, 0.41, 0.58, 0.03, 0.14, 0.6, 0.76, 0.96, 0.53, 0.49, 0.82, 0.27, 0.4, 0.44, 0.26, 0.58, 0.07, 0.14, 0.15, 0.07, 0.06, 0.03, 0.09, 0.09, 0.05, 0.06, 0.01, 0.03, 0.28, 0.08, 0.08, 0.14, 0.44, 0.11, 0.08, 0.48, 0.1, 0.01, 0.09, 0.05, 0.06, 0.04, 0.1, 0.05, 0.15, 0.04, 0.05, 0.06, 0.03, 0.11, 0.07, 0.05, 0.15, 0.11, 0.16, 0.15, 0.09, 0.04, 0.13, 0.09, 0.11, 0.04, 0.02, 0.07, 0.03, 0.03, 0.03, 0.02, 0.01], "other_optical_frequencies_cm-1": [], "highest_polar_longitudinal_frequency_cm-1": 964}, "structure": {"cell": {"a": 7.049, "b": 7.21, "c": 7.323, "alpha": 93.56, "beta": 90.48, "gamma": 88.6}, "sites": [["La", "1a", 0, 0, 0], ["La", "1a", 0.2243, 0.4189, 0.3032], ["La", "1a", 0.5139, 0.2349, 0.8321], ["La", "1a", 0.744, 0.7601, 0.5812], ["Mo", "1a", 0.0463, 0.4173, 0.7728], ["Mo", "1a", 0.1914, 0.9126, 0.4744], ["Mo", "1a", 0.5294, 0.7876, 0.0215], ["Mo", "1a", 0.7017, 0.2966, 0.3609], ["O", "1a", 0.0478, 0.0057, 0.6553], ["O", "1a", 0.1965, 0.3296, 0.9676], ["O", "1a", 0.212, 0.0704, 0.3015], ["O", "1a", 0.2578, 0.3506, 0.6272], ["O", "1a", 0.3657, 0.681, 0.1657], ["O", "1a", 0.3533, 0.9614, 0.9479], ["O", "1a", 0.4094, 0.8444, 0.5642], ["O", "1a", 0.5364, 0.256, 0.1753], ["O", "1a", 0.5798, 0.5974, 0.8576], ["O", "1a", 0.5673, 0.4993, 0.4459], ["O", "1a", 0.6667, 0.1195, 0.5116], ["O", "1a", 0.7178, 0.8383, 0.1839], ["O", "1a", 0.7033, 0.9432, 0.8522], ["O", "1a", 0.8563, 0.2843, 0.8597], ["O", "1a", 0.9132, 0.2711, 0.2247], ["O", "1a", 0.9069, 0.4335, 0.5476], ["O", "1a", 1.02, 0.6583, 0.8346], ["O", "1a", 1.0519, 0.7246, 0.3853]], "relaxed_in": "r²SCAN", "starting_structure": "a calculated one from the Materials Project"}, "ground_state": {"method": "r²SCAN", "program": "dft", "energy_above_hull_meV_per_atom": 18, "magnetic_order": "none"}, "notes_on_the_results": {"notes": ["Of the 18.0 that the ions add to the mean permittivity, 1.63 comes from the vibration at 92 cm⁻¹ (kinetic energy 65% La and 27% O). The lowest vibration that adds 0.1 or more is at 59 cm⁻¹ (37% O, 31% La and 31% Mo), and adds 0.93. The polar vibrations' mean frequency, weighted by what each adds and taken over inverse squares, is 106 cm⁻¹.", "The lowest optical vibration's kinetic energy is 37% O, 31% La and 31% Mo, and the highest one's 97% O.", "The remaining notes are on the crystal's structure and ground state.", "The crystal's relaxation moved far from the starting structure.", "Another structure of this formula, one built by analogy in space group P-1, lies 18 meV per atom below the crystal."]}, "run_times": {"this_property": ["r²SCAN DFPT Γ-point phonons, permittivity and Born charges with their ground state (26 atoms, 36 k-points, further k-points of its own for the field's response): 2.7 min on 16 vCPUs (Intel Xeon)."]}}